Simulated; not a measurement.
{"formula": "Mg3Cu4", "space_group": "I4/mmm", "property": "orbital make-up of the electronic states", "method": {"name": "r²SCAN, with Löwdin's projections of the states", "program": "our DFT code", "known_error": "In our tests on 61 crystals, our DFT code and VASP agreed within 0.05 eV on a centre and 1 point on a share nine times in ten, but another choice of orbitals often changes a share by 10 to 60% of itself, and typically moves a centre by 0.1 eV, or by 0.3 for an early metal's d and 0.7 for a metal's p."}, "notes": ["Our DFT code projects the states on free atoms' orbitals, made orthogonal by Löwdin's method, and our own script averages over energy, so counts and shares are approximate.", "A shell's centre is the mean energy of the middle 80% of its filled states, over all its element's atoms, and its marks are the means around their 10% and 90% points. Its count includes its share of the bonds, so a formally empty shell has one too.", "Energies are from the Fermi level, and states are counted down to −12 eV. A shell may have gaps between its marks, so its centre is a mean and needn't be a level. Weight in a distant band can pull a mark far out, and the centre too.", "Densities of states are of both spins, and are converged to about 5%, except beside narrow peaks and in dips. Those at the Fermi level are averaged over about 0.1 eV, so beside a steep edge they take in its tail."], "caution": "Some of these results are doubtful; see the notes after them.", "values": {"filled_shells": {"Cu 3d": {"electrons_per_atom": 9.8, "centre_eV": -3.05, "lower_mark_eV": -4.1, "upper_mark_eV": -2.1}}, "states_at_the_fermi_level_per_eV_per_atom": 0.31, "mean_states_per_eV_per_atom_in_ranges_from_the_fermi_level": {"−1.5 to 0 eV": 0.36, "−0.3 to 0 eV": 0.32, "0 to 0.3 eV": 0.29, "0 to 1.5 eV": 0.25}, "shares_at_the_fermi_level_percent": {"Cu 3d": 13, "the rest": 87}, "states_at_the_fermi_level_per_eV_per_atom_of_its_element": {"Cu 3d": 0.072}}, "structure": {"cell": {"a": 3.063, "c": 22.47}, "sites": [["Mg", "2a", 0, 0, 0], ["Mg", "4e", 0, 0, 0.3023], ["Cu", "4e", 0, 0, 0.1259], ["Cu", "4e", 0, 0, 0.4274]], "relaxed_in": "r²SCAN", "starting_structure": "a calculated one from the Alexandria database"}, "ground_state": {"method": "r²SCAN", "program": "our DFT code", "energy_above_hull_meV_per_atom": 89, "magnetic_order": "none"}, "notes_on_the_results": {"notes": ["Within 1.5 eV of the Fermi level the density of states, per eV and atom and averaged over about 0.1 eV, is highest (0.43) at the lower end of that range. Within 1.5 eV of the Fermi level it is lowest (0.21) at +1.25 eV.", "The rest of the states lies in shells that aren't named, such as most elements' outer s, or in no orbital, as between the atoms. At the Fermi level it is so large that the named shells are a poor description. Most metals' empty p shells aren't projected on, so their neighbours' counts and shares take in part of that weight."]}, "run_times": {"this_property": ["Our DFT code, r²SCAN single point with density of states (7 atoms, 12×12×12 k-mesh, 22×22×22 k-mesh for the density of states): 58 s on 16 vCPUs (Intel Xeon)."]}}